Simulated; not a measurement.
{"formula": "TiSn7O16", "space_group": "Immm", "property": "point defect", "of": {"defect": "Ti vacancy"}, "method": {"name": "r²SCAN supercell at one k-point, searched from several starting structures in PBEsol, corrected for its size, and set against HSE06's band edges", "program": "VASP 6.6.1, with our DFT code for the band edges and the permittivity, our DFT code for the search for higher spins, and pydefect 0.10.1 for the correction", "known_error": "This sort of defect wasn't checked systematically, but donors' levels deeper than 0.1 eV were 0.4 eV from measured ones on average, and anion vacancies' 0.6 eV, and localised holes were up to 0.8 eV too deep; formation energies were 0.5 eV off for Schottky and Frenkel pairs, nearly all in halides, and a like calculation of neutral oxygen vacancies was 0.8 eV off."}, "notes": ["Charges from +4 to −4 were calculated, in a supercell of 96 atoms whose images lie 9.5 Å apart. There, at one mean-value k-point, away from Γ, VASP relaxed 75 defect structures with PBEsol, and then, with r²SCAN, the best at each charge that the defect held. A relaxation stops, often at its first step in the second functional, once it is predicted to gain under 4 meV more in the first or 8 meV in the second, and that gain is counted. One that runs out of steps may have up to 50 meV left. The size correction (after Kumagai and Oba) uses a static permittivity of 13.3 to 18.1 by axis.", "At a charge of −2 or above, the vacancy's holes can bond the anions around it in many ways. So further starting structures brought those anions together, or moved one towards the empty site. The most promising new structures, if any, were also relaxed in r²SCAN, and count where it finds them clearly lower. A still lower one isn't ruled out.", "O₂ is taken as no richer than at 1000 K and 1 bar, and all else is at 0 K.", "The remaining notes are on the crystal's structure and ground state.", "The gap in r²SCAN is typically 20 to 30% too narrow, by our tests."], "caution": "Some of these results are doubtful; see the notes after them.", "values": {"host_band_gap_eV": 3.39, "stable_charges": null, "transition_levels": [{"charges": "+4/+1", "above_valence_band_eV": null, "below_conduction_band_eV": null}, {"charges": "+1/0", "above_valence_band_eV": 1.32, "below_conduction_band_eV": 2.07}, {"charges": "0/-3", "above_valence_band_eV": 1.86, "below_conduction_band_eV": 1.53}, {"charges": "-3/-4", "above_valence_band_eV": 2.24, "below_conduction_band_eV": 1.15, "kind": "hole localised at the defect"}], "formation_energy_with_fermi_level_at_valence_band_top_eV": {"+4": null, "+3": null, "+1": null, "0": null, "-1": null, "-3": null, "-4": null}, "formation_energy_with_fermi_level_in_mid_gap_eV": null, "growth_for_these_energies": {"favours_the_defect": "most", "chemical_potentials_from_elements_at_0_K_eV": {"Ti": -7.78}, "in_equilibrium_with": ["the phases into which the crystal would decompose, in its place", "O₂ gas at 1000 K and 1 bar", "solid TiO₂ from the Materials Project"]}, "opposite_growth": {"chemical_potentials_from_elements_at_0_K_eV": {"Ti": -4.37}, "in_equilibrium_with": ["the phases into which the crystal would decompose, in its place", "elemental Sn", "solid SnO₂ from the Materials Project", "solid TiO₂ from the Materials Project"], "adds_to_formation_energy_eV": 3.41}, "unpaired_electrons": {"+4": null, "+1": null, "0": null, "-3": null, "-4": null}}, "structure": {"cell": {"a": 6.7, "b": 6.708, "c": 12.692}, "sites": [["Ti", "2a", 0, 0, 0], ["Sn", "2c", 0.5, 0.5, 0], ["Sn", "4i", 0, 0, 0.2474], ["Sn", "4j", 0.5, 0, 0.1236], ["Sn", "4j", 0.5, 0, 0.3757], ["O", "4e", 0.2988, 0, 0], ["O", "4f", 0.1955, 0.5, 0], ["O", "8l", 0, 0.1904, 0.1189], ["O", "8l", 0, 0.1944, 0.374], ["O", "8m", 0.3058, 0, 0.2499]], "relaxed_in": "r²SCAN", "starting_structure": "an ordered model of a disordered alloy, made by putting other elements into a structure from the Materials Project or the Crystallography Open Database and relaxing it with the learned potential PET-OMat"}, "ground_state": {"method": "r²SCAN", "program": "our DFT code", "energy_above_hull_meV_per_atom": 15, "magnetic_order": "none"}, "notes_on_the_results": {"notes": ["Aligned by the mean electrostatic potential, HSE06's valence-band top lies 0.86 eV below r²SCAN's, and its conduction-band bottom 0.18 eV above r²SCAN's, whose gap is 2.35 eV with the supercell's settings. These values leave out spin–orbit coupling, which hardly changes the ground state's gap. Unless it is said below, a deep level stays put while those edges move, so its depth changes by that edge's shift.", "The level (0/−3) takes more than one electron at once, but the energy at a charge of −2 isn't settled, so a negative U isn't shown. At the level (−3/−4) the hole is localised on a single O (one with 2 Sn neighbours). Its energy is taken from the orbital that it empties, in the distorted cell with that orbital filled, since r²SCAN would spread it out, and moves with the valence-band top from r²SCAN to HSE06.", "At a charge of −4, its 6 nearest O (at first 1.98 to 2.00 Å away) move about 0.2 Å outwards. At a charge of 0, one O atom nearby moves 1.9 Å, into the empty site, and then has 2 O at 1.45 to 1.51 Å. At a charge of +1, with one unpaired electron and 76% of the atoms' spin on two O, one O atom nearby moves 2.1 Å, into the empty site, and then has 2 O at 1.44 Å. At a charge of +4, with two unpaired electrons and 85% of the atoms' spin on four O, one O atom nearby moves 1.5 Å, and then has 2 O at 1.27 to 1.52 Å, while 2 other O atoms move 0.8 to 1.2 Å, and 5 atoms have between them formed 3 O–O bonds of 1.27 to 1.52 Å. At a charge of −3 the defect has the localised hole. 81% of its orbital is on one O, with 8% on another O nearby. The first O's 2 bonds to Sn, of 1.94 Å, lengthen by 0.10 Å. The O moves 0.23 Å relative to those neighbours.", "These energies put the crystal 15 meV per atom above its competing phases of other formulas, which is within the functional's error, so it is taken as level with them, which narrows the chemical potentials' range or fixes them.", "Where a closed shell's last filled and first empty orbitals lay close in energy and were at least partly localised, our DFT code relaxed it in r²SCAN both without spin and as a triplet. For the charge of +4, where they lay 0.40 eV apart, the triplet was then relaxed in VASP too, and there it lies 0.58 eV lower than the closed shell, and so takes its place. For the charge of +2, where they lay 0.13 eV apart, the triplet was then relaxed in VASP too, and there it lies 0.33 eV lower than the closed shell, and so takes its place. No state with opposed spins and no net moment was sought.", "This method gives each carrier all of its band edge's move from r²SCAN to HSE06, or none of it, though a carrier may really take a part. Carriers that several atoms near the defect share are given none, which may leave the calculated state too low at a charge of +4, +3, +2, +1 and −2. So the energy at a charge of +4, +2 or −2 turns on that, and isn't settled. That leaves the list of stable charges and the level (+4/+1) unsettled.", "With the Fermi level at the conduction-band bottom, Sn on Ti's site and a distant vacancy of Sn together seem to cost less, so there this vacancy may turn into such a pair. By this method a hole also traps itself in the perfect crystal, by 0.30 eV, so no more than the rest of its depth binds it to the defect.", "These numbers aren't settled, and are only for information. The charges that came out stable are +4, +1, 0, −3 and −4.", "The size correction reaches 2.5 eV, so the energy at a charge of −4 is less sure. By this method, the last hole at a charge of +4 is bound hardly more deeply, if at all, than one that traps itself in the perfect crystal, which gains 0.30 eV with its self-interaction avoided. So it may belong or pass to the host, and that charge may not be stable. Each charge's spin was chosen at a k-point that splits degenerate levels, and in PBEsol unless another came close there or a triplet was run as above, so a higher one may be the true one. Only the nearest neighbours are listed, so longer bonds may be left out. In such a compound of Ti, HSE06's gap may be too wide as well as too narrow, and the levels' depths err with it. The edges' error also passes into the formation energies of charged states, and of those with a shallow or localised carrier.", "Separate calculations, on this crystal or similar ones, suggest that, at a charge of +4, +3, +2, +1, 0, −1, −2, −3 or −4, the vacancy may have a lower structure than this search found. So the values that this is estimated to change most aren't given, and others may be off by some tenths of an eV. The other values and notes are for the structures that were found, which may persist behind a barrier that wasn't calculated."]}, "run_times": {"this_property": ["Our DFT code, r²SCAN single point (24 atoms, 32 k-points): 19 s on 4 vCPUs (Intel Xeon).", "Our DFT code, HSE06 single point (24 atoms, 32 k-points): 62 s on 16 vCPUs (AMD EPYC).", "Our DFT code, r²SCAN single point with band energies (24 atoms, 75 k-points, bands at 4 k-points): 23 s on 4 vCPUs (Intel Xeon).", "Our DFT code, r²SCAN DFPT Γ-point phonons, permittivity and Born charges with their ground state (24 atoms, 72 k-points, further k-points of its own for the field's response): 95 s on 16 vCPUs (AMD EPYC).", "pydefect, finite-size charge corrections, 82 runs: 2 to 6 s each on 4 vCPUs, summing to 3.4 min.", "Our DFT code, r²SCAN relaxation of a supercell's atoms, to compare its spins, 4 runs (95 atoms, 1 k-point): from 1.8 min (3 steps) to 16 min (spin-polarised, 6 steps) on 4 vCPUs (Intel Xeon), summing to 35 min.", "Its runs, timed or not, include those on the perfect crystal, and any on an element, but not those behind its hull of competing phases."]}}